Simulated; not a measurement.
{"formula": "RhBiSb", "space_group": "P2_1/c", "property": "orbital make-up of the electronic states", "method": {"name": "r²SCAN, with Löwdin's projections of the states", "program": "our DFT code", "known_error": "In our tests on 61 crystals, our DFT code and VASP agreed within 0.05 eV on a centre and 1 point on a share nine times in ten, but another choice of orbitals often changes a share by 10 to 60% of itself, and typically moves a centre by 0.1 eV, or by 0.3 for an early metal's d and 0.7 for a metal's p."}, "notes": ["Our DFT code projects the states on free atoms' orbitals, made orthogonal by Löwdin's method, and our own script averages over energy, so counts and shares are approximate.", "A shell's centre is the mean energy of the middle 80% of its filled states, over all its element's atoms, and its marks are the means around their 10% and 90% points. Its count includes its share of the bonds, so a formally empty shell has one too.", "Energies are from the Fermi level, and states are counted down to −12 eV, or −17 for Bi 6s, Bi 6p, Sb 5s and Sb 5p. A shell may have gaps between its marks, so its centre is a mean and needn't be a level. Weight in a distant band can pull a mark far out, and the centre too.", "Densities of states are of both spins, and are converged to about 5%, except beside narrow peaks and in dips. Those at the Fermi level are averaged over about 0.1 eV, so beside a steep edge they take in its tail.", "The rest of the states lies in shells that aren't named, such as most elements' outer s, or in no orbital, as between the atoms. Most metals' empty p shells aren't projected on, so their neighbours' counts and shares take in part of that weight.", "These states are calculated without spin–orbit coupling, which would split Bi 6p and Sb 5p."], "structure": {"cell": {"a": 6.564, "b": 5.801, "c": 7.582, "beta": 96.7}, "sites": [["Rh", "4e", 0.2145, 0, 0.1172], ["Bi", "4e", 0.4336, 0.7316, 0.8986], ["Sb", "4e", 0.0646, 0.1874, 0.3903]], "relaxed_in": "r²SCAN", "starting_structure": "a calculated one from the Alexandria database"}, "values": {"filled_shells": {"Rh 4d": {"electrons_per_atom": 8.4, "centre_eV": -2.74, "lower_mark_eV": -4.6, "upper_mark_eV": -1.4}, "Bi 6s": {"electrons_per_atom": 1.8, "centre_eV": -10.96, "lower_mark_eV": -12.4, "upper_mark_eV": -6.9}, "Bi 6p": {"electrons_per_atom": 3.1, "centre_eV": -2.84, "lower_mark_eV": -6.2, "upper_mark_eV": -0.6}, "Sb 5s": {"electrons_per_atom": 1.7, "centre_eV": -9.55, "lower_mark_eV": -11.3, "upper_mark_eV": -4.8}, "Sb 5p": {"electrons_per_atom": 3.2, "centre_eV": -3.39, "lower_mark_eV": -6.3, "upper_mark_eV": -0.8}}, "states_at_the_fermi_level_per_eV_per_atom": 0.3, "mean_states_per_eV_per_atom_in_ranges_from_the_fermi_level": {"−1.5 to 0 eV": 0.59, "−0.3 to 0 eV": 0.35, "0 to 0.3 eV": 0.32, "0 to 1.5 eV": 0.4}, "shares_at_the_fermi_level_percent": {"Rh 4d": 33, "Sb 5p": 29, "Bi 6p": 28, "Bi 6s": 3, "Sb 5s": 3, "the rest": 4}, "states_at_the_fermi_level_per_eV_per_atom_of_its_element": {"Rh 4d": 0.3, "Bi 6s": 0.028, "Bi 6p": 0.25, "Sb 5s": 0.027, "Sb 5p": 0.26}}, "ground_state": {"method": "r²SCAN", "program": "our DFT code", "energy_above_hull_meV_per_atom": 60, "magnetic_order": "none"}, "notes_on_the_results": {"notes": ["Within 1.5 eV of the Fermi level the density of states, per eV and atom and averaged over about 0.1 eV, is highest (0.92) at the lower end of that range. Within 1.5 eV of the Fermi level it is lowest (0.29) at −0.05 eV.", "The remaining notes are on the crystal's structure and ground state.", "The crystal lies 60 meV per atom above another structure of this formula, one built by analogy with a form of RhSbAs, in space group P2_1/c too but with its atoms arranged differently."]}, "run_times": {"this_property": ["Our DFT code, r²SCAN single point with density of states (12 atoms, 180 k-points, 1,080-point k-mesh for the density of states): 48 s on 16 vCPUs (AMD EPYC)."]}}